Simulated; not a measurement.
{"material": "amorphous SiO₂/largely crystalline HfO₂ with an oxide layer of 75% Zr and 25% Al", "family": "dipole layers between amorphous silica and largely crystalline hafnia", "design": {"dopant": "Zr", "codopant": "Al", "share": 25}, "added_cations_1e14_per_cm2": {"Al": 1.81, "Zr": 5.44}, "method": "Learned potentials made this structure. NEP89 quenched the two films, and PET-MAD relaxed them, and then, with every mass set to 25 u, melted the middle of the stack at 5000 K, held it at 3200 K for 4.5 ps, cooled it to 1400 K in 9 ps and then to 100 K, and relaxed it. r²SCAN at 500 eV (PAW, Γ point, dipole correction) then relaxed it for up to 12 steps, towards 0.12 eV/Å. Atoms tagged 0 stayed where the potentials put them, and those tagged 2 moved as one body. The undoped stacks' and crystalline oxides' values were calculated beforehand in the DFT code, with the same PAW files. A threshold shift is the vacuum step of a blank, which is the same stack with a layer of HfO₂, less this stack's.", "check_against_measurements": "This method missed its check: for six elements, differences between mean shifts were 0.32 V off, where 0.25 was allowed and predicting no change gives 0.44. That supports a large change's direction, and not its size. The other quantities are unchecked. Measured with Al alone, in other stacks: +40 mV for each 10¹⁴/cm² (Suarez-Segovia et al., IEEE Electron Device Letters), and +0.12 V for 0.56 nm of its oxide (Zheng et al., IEEE Transactions on Electron Devices, 2022). No measured shift was compared for Zr.", "limits": "There is no silicon channel, gate metal or fixed charge, and the layer was put at the interface by hand. The potentials have no explicit long-range electrostatics. PET-MAD's energies favour large dipoles more than r²SCAN's do, so it probably exaggerates differences between layers. The slab's free faces can set its gap. The melt's height is fixed by an assumed volume for each oxide, which the added thickness mostly repeats.", "note": "This is one small glass. Its step scatters from glass to glass by 0.6 to 1.2 V, depending on the layer, so only the mean of many is a prediction. A state's shares are as the DFT code divides it among the atoms, and another division would give other shares.", "zero_of_the_shifts": "The blank only adds HfO₂ to HfO₂, which should shift nothing, yet its vacuum step lies 0.26 ± 0.05 V from that of the stack with no layer, for an unknown cause. So the zero of these shifts is unsure by about that much, and those from the blank were mostly more negative than the measured ones. This layer's mean shift is negative from the blank and positive from the stack with no layer, so the calculation doesn't show which way it moves a threshold.", "threshold_shift_of_all_cells_V": {"mean": -0.049, "standard_error": 0.066, "cells": 128, "mean_from_the_stack_with_no_layer": 0.216}, "r2SCAN": {"vacuum_step_hafnia_less_silica_eV": -1.48, "slab_gap_eV": 4.279, "highest_filled_state_shares": {"Si": 0.0, "O": 0.95, "Hf": 0.04, "Al": 0.0, "Zr": 0.01}, "lowest_empty_state_shares": {"Si": 0.0, "O": 0.41, "Hf": 0.45, "Al": 0.01, "Zr": 0.14}, "threshold_shift_V": 0.007, "largest_force_left_eV_per_angstrom": 0.062, "dopants": {"Al": {"effective_coordination_number": 3.89, "oxygen_bond_angstrom": 1.761, "share_of_its_oxygens_on_Si": 0.29, "share_of_its_oxygens_on_Hf": 0.57}, "Zr": {"effective_coordination_number": 5.65, "oxygen_bond_angstrom": 2.112, "share_of_its_oxygens_on_Si": 0.15, "share_of_its_oxygens_on_Hf": 0.74}}, "Si_O_Si_bridges": 44, "oxygens_on_one_Si": 8, "O_O_bonds": 0}, "structure_from_the_learned_potentials": {"cell_angstrom": [10.5, 10.5, 29.0], "elements": "Si Si O O O O O Si O O Si O O O Si O O O Si O O Si Si O O O O Si O O O O Si O Si O Si O Si O O O O O Si O Si Si Si O O Si Si O O O O O O Si O O O O O Si O Si Si O Si O O O O Hf O Hf Hf Hf O O O O O O Hf Hf Hf O O O Hf Hf Hf O O O O O Hf O O O O Hf Hf O O Hf O Hf O O O Hf Hf O O O Hf Hf O O Hf O Hf Hf O Hf O Hf O O O O O O O O O O O O O O Al O O Zr Zr Zr O O O O Zr Zr O O O O O O Zr O Al", "tags": "00011101010000001100100100011011000111101101111110000000010110110001011022212212211211211212211211212222111122221212121212111122212211111111222211111111111111111111111", "positions_angstrom": [[7.484, 8.54, 6.27], [7.099, 0.85, 6.259], [1.597, 6.34, 5.928], [8.224, 7.759, 10.204], [4.274, 6.843, 10.764], [6.611, 2.842, 11.659], [4.735, 9.194, 8.937], [0.447, 0.975, 13.133], [6.748, 2.186, 5.393], [0.28, 1.13, 11.498], [2.865, 2.581, 6.395], [6.34, 3.605, 7.503], [8.898, 7.745, 6.317], [1.711, 3.65, 5.959], [1.023, 4.974, 6.57], [5.766, 0.5, 7.159], [3.377, 2.025, 15.649], [7.781, 5.361, 11.587], [5.43, 6.338, 6.034], [4.28, 2.982, 5.755], [8.481, 9.772, 11.729], [6.027, 9.98, 8.409], [9.657, 0.68, 8.089], [9.312, 7.128, 12.55], [5.428, 6.012, 7.649], [2.886, 7.628, 7.885], [1.308, 4.886, 8.172], [4.658, 5.307, 10.479], [1.723, 6.468, 10.384], [9.919, 5.189, 6.378], [6.876, 10.3, 9.769], [9.92, 5.599, 10.316], [6.574, 5.019, 8.286], [10.076, 2.051, 8.883], [5.82, 3.424, 5.962], [1.501, 3.043, 10.238], [4.976, 2.927, 11.835], [4.661, 4.526, 11.896], [2.788, 7.448, 11.118], [6.456, 7.503, 5.604], [4.101, 2.328, 10.557], [9.238, 3.146, 11.153], [7.07, 8.876, 7.818], [7.324, 7.622, 14.191], [8.825, 6.525, 11.108], [6.122, 5.0, 9.812], [7.935, 3.764, 11.926], [3.447, 1.421, 14.124], [8.228, 9.429, 10.181], [3.097, 2.569, 7.995], [2.08, 8.963, 5.799], [1.762, 10.338, 6.629], [2.645, 7.499, 6.28], [8.332, 1.097, 7.279], [2.472, 10.2, 8.073], [7.482, 9.965, 5.459], [10.321, 6.966, 8.329], [2.601, 8.836, 10.305], [4.007, 6.961, 5.591], [0.653, 5.947, 9.303], [4.492, 2.312, 13.239], [2.395, 1.121, 5.874], [9.391, 9.991, 9.173], [3.551, 4.614, 9.528], [0.201, 0.15, 6.959], [9.241, 6.435, 7.207], [7.943, 5.784, 7.899], [0.012, 2.348, 10.457], [3.154, 8.936, 8.807], [0.074, 9.98, 13.668], [3.002, 3.088, 9.552], [5.884, 4.93, 5.306], [5.728, 4.119, 21.677], [5.731, 7.62, 21.671], [8.256, 0.626, 21.872], [0.352, 7.653, 19.644], [8.253, 7.624, 21.868], [4.472, 0.619, 23.255], [5.671, 0.704, 19.502], [9.722, 4.122, 23.266], [3.002, 7.616, 21.862], [6.927, 7.633, 18.121], [2.212, 0.585, 18.055], [0.481, 0.632, 21.673], [4.377, 2.374, 19.497], [1.655, 5.744, 19.782], [4.473, 4.117, 23.26], [8.097, 2.582, 18.152], [8.335, 9.283, 18.37], [5.762, 2.371, 23.634], [9.643, 5.805, 19.82], [0.477, 4.119, 21.683], [9.722, 7.622, 23.255], [0.356, 3.931, 19.55], [3.232, 2.356, 17.654], [3.322, 2.365, 23.689], [10.239, 9.99, 17.52], [4.812, 0.848, 17.564], [0.513, 9.374, 23.618], [4.066, 10.42, 14.004], [1.89, 9.37, 22.15], [0.48, 7.618, 21.673], [3.006, 0.622, 21.864], [3.323, 9.367, 23.675], [6.853, 5.922, 20.024], [0.631, 0.465, 19.442], [5.36, 4.184, 19.547], [4.732, 7.088, 14.877], [8.572, 5.877, 23.688], [9.725, 0.623, 23.258], [5.732, 0.629, 21.675], [1.886, 2.369, 22.163], [1.635, 9.366, 20.141], [5.761, 9.37, 23.622], [5.15, 9.353, 16.118], [7.138, 5.872, 22.16], [6.316, 7.577, 15.964], [8.253, 4.123, 21.88], [6.919, 2.38, 19.958], [3.323, 5.872, 23.686], [5.472, 7.635, 19.575], [7.14, 9.374, 22.158], [1.588, 2.36, 20.054], [6.871, 4.196, 18.162], [3.571, 8.524, 14.28], [7.334, 0.634, 18.076], [4.47, 7.617, 23.25], [1.885, 5.867, 22.162], [8.574, 9.373, 23.686], [2.895, 6.028, 18.132], [0.512, 5.874, 23.634], [7.138, 2.373, 22.165], [9.654, 9.363, 19.881], [8.086, 3.967, 13.567], [4.325, 7.447, 17.725], [2.349, 8.902, 15.811], [4.314, 5.952, 19.789], [9.919, 4.432, 15.226], [6.912, 9.402, 19.991], [9.971, 1.958, 13.916], [8.574, 2.372, 23.694], [5.761, 5.871, 23.627], [0.514, 2.369, 23.637], [3.002, 4.118, 21.877], [4.006, 4.312, 17.85], [9.895, 7.59, 15.032], [8.943, 2.979, 14.771], [7.746, 9.229, 16.326], [7.692, 6.014, 16.192], [8.174, 5.878, 18.404], [6.649, 0.348, 15.924], [0.498, 8.321, 16.524], [7.389, 0.109, 14.177], [9.705, 2.125, 19.25], [7.971, 2.244, 16.1], [1.981, 1.389, 13.463], [8.724, 9.169, 13.554], [3.574, 9.515, 17.552], [1.31, 6.054, 16.706], [9.501, 4.261, 17.833], [4.447, 9.457, 19.404], [1.441, 3.583, 17.698], [9.546, 7.527, 17.959], [2.672, 7.744, 12.688], [8.7, 6.086, 14.387], [1.797, 7.97, 18.177], [0.386, 4.582, 16.654]]}, "structure_after_r2SCAN": {"cell_angstrom": [10.5, 10.5, 29.0], "elements": "Si Si O O O O O Si O O Si O O O Si O O O Si O O Si Si O O O O Si O O O O Si O Si O Si O Si O O O O O Si O Si Si Si O O Si Si O O O O O O Si O O O O O Si O Si Si O Si O O O O Hf O Hf Hf Hf O O O O O O Hf Hf Hf O O O Hf Hf Hf O O O O O Hf O O O O Hf Hf O O Hf O Hf O O O Hf Hf O O O Hf Hf O O Hf O Hf Hf O Hf O Hf O O O O O O O O O O O O O O Al O O Zr Zr Zr O O O O Zr Zr O O O O O O Zr O Al", "tags": "00011101010000001100100100011011000111101101111110000000010110110001011022212212211211211212211211212222111122221212121212111122212211111111222211111111111111111111111", "positions_angstrom": [[7.484, 8.54, 6.27], [7.099, 0.85, 6.259], [1.597, 6.34, 5.928], [8.18, 7.669, 10.15], [4.282, 6.797, 10.74], [6.711, 2.785, 11.454], [4.735, 9.194, 8.937], [0.706, 0.728, 12.954], [6.748, 2.186, 5.393], [0.444, 0.976, 11.344], [2.865, 2.581, 6.395], [6.34, 3.605, 7.503], [8.898, 7.745, 6.317], [1.711, 3.65, 5.959], [1.023, 4.974, 6.57], [5.766, 0.5, 7.159], [3.632, 1.691, 15.46], [7.954, 5.272, 11.744], [5.43, 6.338, 6.034], [4.28, 2.982, 5.755], [8.636, 9.654, 11.653], [6.027, 9.98, 8.409], [9.657, 0.68, 8.089], [9.576, 7.061, 12.336], [5.428, 6.012, 7.649], [2.886, 7.628, 7.885], [1.308, 4.886, 8.172], [4.715, 5.274, 10.483], [1.682, 6.404, 10.396], [9.919, 5.189, 6.378], [6.892, 10.256, 9.777], [9.868, 5.461, 10.176], [6.574, 5.019, 8.286], [10.076, 2.051, 8.883], [5.82, 3.424, 5.962], [1.569, 3.028, 10.227], [5.089, 2.843, 11.726], [4.746, 4.435, 11.866], [2.78, 7.375, 11.084], [6.456, 7.503, 5.604], [4.175, 2.275, 10.474], [9.381, 3.05, 11.174], [7.07, 8.876, 7.818], [7.598, 7.346, 13.943], [8.874, 6.455, 11.008], [6.207, 5.049, 9.837], [8.037, 3.613, 11.878], [3.708, 1.156, 13.921], [8.248, 9.359, 10.136], [3.097, 2.569, 7.995], [2.08, 8.963, 5.799], [1.762, 10.338, 6.629], [2.645, 7.499, 6.28], [8.332, 1.097, 7.279], [2.472, 10.2, 8.073], [7.482, 9.965, 5.459], [10.321, 6.966, 8.329], [2.592, 8.778, 10.298], [4.007, 6.961, 5.591], [0.642, 5.917, 9.274], [4.712, 2.148, 13.109], [2.395, 1.121, 5.874], [9.388, 9.946, 9.114], [3.622, 4.588, 9.514], [0.201, 0.15, 6.959], [9.241, 6.435, 7.207], [7.943, 5.784, 7.899], [0.12, 2.27, 10.426], [3.154, 8.936, 8.807], [0.348, 9.725, 13.462], [3.058, 3.069, 9.538], [5.884, 4.93, 5.306], [6.168, 3.726, 21.354], [6.17, 7.226, 21.347], [8.696, 0.232, 21.548], [0.754, 7.254, 19.324], [8.693, 7.23, 21.545], [4.912, 0.226, 22.931], [6.076, 0.321, 19.211], [10.161, 3.728, 22.943], [3.442, 7.223, 21.538], [7.323, 7.268, 17.816], [2.59, 0.185, 17.776], [0.921, 0.239, 21.35], [4.808, 1.994, 19.243], [2.078, 5.353, 19.468], [4.913, 3.724, 22.936], [8.5, 2.203, 17.9], [8.726, 8.899, 18.047], [6.202, 1.978, 23.311], [10.052, 5.41, 19.486], [0.917, 3.726, 21.36], [10.162, 7.229, 22.932], [0.773, 3.555, 19.217], [3.574, 1.987, 17.455], [3.762, 1.972, 23.366], [10.631, 9.603, 17.214], [5.177, 0.489, 17.288], [0.953, 8.98, 23.294], [4.38, 10.191, 13.756], [2.33, 8.976, 21.827], [0.919, 7.225, 21.349], [3.446, 0.229, 21.54], [3.763, 8.974, 23.352], [7.272, 5.544, 19.704], [1.017, 0.057, 19.128], [5.767, 3.816, 19.244], [5.047, 6.75, 14.577], [9.012, 5.484, 23.364], [10.165, 0.23, 22.934], [6.172, 0.236, 21.352], [2.326, 1.976, 21.84], [2.056, 8.981, 19.818], [6.201, 8.977, 23.298], [5.453, 9.002, 15.813], [7.578, 5.478, 21.836], [6.608, 7.225, 15.699], [8.693, 3.729, 21.557], [7.346, 1.996, 19.667], [3.763, 5.479, 23.362], [5.885, 7.252, 19.272], [7.58, 8.98, 21.835], [2.046, 1.992, 19.695], [7.268, 3.814, 17.864], [3.949, 8.277, 14.066], [7.719, 0.254, 17.812], [4.91, 7.223, 22.926], [2.325, 5.473, 21.839], [9.014, 8.979, 23.363], [3.296, 5.643, 17.814], [0.952, 5.481, 23.31], [7.578, 1.98, 21.842], [10.058, 8.963, 19.565], [8.176, 3.641, 13.507], [4.735, 7.056, 17.41], [2.717, 8.589, 15.571], [4.719, 5.581, 19.483], [10.22, 4.166, 14.917], [7.336, 9.004, 19.686], [10.269, 1.696, 13.793], [9.014, 1.978, 23.37], [6.201, 5.477, 23.303], [0.954, 1.976, 23.313], [3.442, 3.725, 21.554], [4.4, 3.921, 17.58], [10.184, 7.252, 14.787], [9.197, 2.704, 14.59], [8.086, 8.908, 16.014], [8.0, 5.673, 15.886], [8.564, 5.499, 18.062], [6.939, 0.049, 15.711], [0.874, 7.924, 16.208], [7.617, -0.093, 13.96], [10.135, 1.744, 18.955], [8.284, 1.898, 15.89], [2.254, 1.124, 13.229], [8.981, 8.946, 13.436], [3.923, 9.137, 17.298], [1.701, 5.702, 16.38], [9.887, 3.874, 17.506], [4.872, 9.071, 19.112], [1.817, 3.249, 17.364], [9.938, 7.142, 17.645], [2.729, 7.6, 12.662], [8.956, 5.793, 14.068], [2.204, 7.574, 17.886], [0.756, 4.243, 16.306]]}, "run_times": ["melt and quench of 2 cells with the learned potential PET-MAD, 64 runs (167 atoms): 2,811 to 7,148 s each on 4 vCPUs (AMD EPYC, Intel Xeon).", "r²SCAN relaxation, 128 runs (167 atoms): 130 to 963 s each on 16 vCPUs (AMD EPYC, Intel Xeon).", "HSE06 single point, 4 runs (167 atoms): 444 to 1,041 s each on 16 vCPUs (AMD EPYC, Intel Xeon)."]}